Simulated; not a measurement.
{"formula": "Zn2Sn2As3P", "space_group": "C2", "property": "point defect", "of": {"defect": "Sb on Sn's site"}, "method": {"name": "DD-RSH-CAM supercell at one k-point, with the atoms held where r²SCAN+rVV10 left them after a search in PBEsol, and corrected for its size", "program": "VASP 6.6.1, with our DFT code for the band gap and the permittivities, and pydefect 0.10.1 for the correction", "known_error": "Seventeen donors' levels were 0.19 eV from measured ones on average, but the six deeper than 0.1 eV were 0.4 off and the worst 1.7."}, "notes": ["Charges from +1 to −1 were calculated, in a supercell of 48 atoms whose images lie 10.8 Å apart. There, at one mean-value k-point, away from Γ, VASP relaxed nine defect structures with PBEsol, and then, with r²SCAN+rVV10, the best at each charge that the defect held. A relaxation stops, often at its first step in the second functional, once it is predicted to gain under 4 meV more in the first or 8 meV in the second, and that gain is counted. One that runs out of steps may have up to 50 meV left. The size correction (after Kumagai and Oba) uses a static permittivity of 14.5 to 15.1 by axis.", "Only the nearest neighbours are listed, so longer bonds may be left out.", "A shallow level's depth isn't the hybrid's own, since the model takes its mass and permittivity from the study in r²SCAN."], "caution": "The crystal's structure or ground state is in some doubt; see the notes after the results.", "structure": {"cell": {"a": 12.968, "b": 5.792, "c": 5.775, "beta": 116.44}, "sites": [["Zn", "4c", 0.1206, 0, 0.8604], ["Sn", "4c", 0.1244, 0.4877, 0.3776], ["As", "2a", 0, 0.7662, 0], ["As", "4c", 0.2499, 0.7416, 0.7769], ["P", "2b", 0, 0.2252, 0.5]], "relaxed_in": "r²SCAN+rVV10", "starting_structure": "a calculated one from the Open Quantum Materials Database"}, "values": {"host_band_gap_eV": 1.07, "stable_charges": [1, 0], "transition_levels": [{"charges": "+1/0", "above_valence_band_eV": 1.07, "below_conduction_band_eV": 0.0, "kind": "shallow donor"}]}, "ground_state": {"method": "r²SCAN+rVV10", "program": "our DFT code", "energy_above_hull_meV_per_atom": 2, "magnetic_order": "none"}, "notes_on_the_results": {"notes": ["VASP then ran DD-RSH-CAM on three of the defect's structures and on the perfect cell, with the atoms held. Those are the states that were stable in r²SCAN or might become so, and the hybrid hasn't tested any other charge. The valence-band top is the perfect cell's highest level, moved by r²SCAN's step from its k-point to the true top, and the gap of 1.1 eV is DD-RSH-CAM's by our DFT code. These values leave out spin–orbit coupling, which narrows the ground state's gap by 0.07 eV. DD-RSH-CAM's share of exact exchange falls from 100% at short range to 8% at long range, which is the inverse of the crystal's electronic permittivity, and is half way between at 0.4 Å.", "As the Fermi level rises through the gap, the defect's charge goes from +1 to 0. (+1/0) is shallow: no deeper state of its electron was found, and a hydrogen-like model with a calculated band mass of 0.072 free-electron masses binds it by under 0.01 eV. No negative state was found to be stable in the gap (though the crossing (+1/−1) lies only 0.27 eV inside the conduction band).", "Counting from the valence-band top, the study from r²SCAN+rVV10's energies, in HSE06's gap of 1.0 eV, has (+1/0) at 0.93 eV. That puts (+1/0) 0.04 eV below HSE06's conduction-band bottom.", "At a charge of +1, it has 1 P at 2.53 Å and 3 As at 2.62 Å, where Sn had 1 P at 2.54 Å and 3 As at 2.61 Å.", "The remaining notes are on the crystal's structure and ground state.", "At its size, the gap in r²SCAN+rVV10 is typically 20 to 40% too narrow, by our tests, and can be under half the real one."]}, "run_times": {"this_property": ["Our DFT code, r²SCAN DFPT permittivity and Born charges with their ground state (8 atoms, 200 k-points, further k-points of its own for the field's response): 3.3 min on 16 vCPUs (AMD EPYC).", "Our DFT code, RPA@r²SCAN dielectric matrix at one q-point with its ground state (8 atoms, 4 k-points, 810 empty bands, 150 eV screening cutoff): 16 s on 16 vCPUs (AMD EPYC).", "Our DFT code, DD-RSH-CAM single point (8 atoms, 75 k-points): 1.8 min on 16 vCPUs (AMD EPYC).", "Our DFT code, DD-RSH-CAM's screened stand-in single point with band energies (8 atoms, 75 k-points, bands at 3 k-points): 2.2 min on 16 vCPUs (AMD EPYC).", "Our DFT code, r²SCAN single point, 2 runs (8 atoms): 11 s (48 k-points) and 22 s (200 k-points) on 4 vCPUs (AMD EPYC).", "Our DFT code, r²SCAN single point with band energies (8 atoms, 135 k-points, bands at 172 k-points): 15 s on 16 vCPUs (AMD EPYC).", "Our DFT code, r²SCAN single point with band energies, 2 runs (8 atoms): 12 s (5×5×5 k-mesh, bands at 4 k-points) and 19 s (135 k-points, bands at 5 k-points) on 4 vCPUs (AMD EPYC).", "Our DFT code, HSE06 single point with band energies (8 atoms, 75 k-points, bands at 3 k-points): 1.9 min on 16 vCPUs (AMD EPYC).", "Our DFT code, r²SCAN DFPT Γ-point phonons, permittivity and Born charges with their ground state (8 atoms, 200 k-points, further k-points of its own for the field's response): 3.7 min on 16 vCPUs (AMD EPYC).", "pydefect, finite-size charge corrections, 10 runs: 2 to 4 s each on 4 vCPUs, summing to 27 s.", "Its runs, timed or not, include those on the perfect crystal, and the semilocal search for the defect's structures."]}}